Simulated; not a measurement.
{"formula": "Cs2NaErCl6", "space_group": "Fm-3m", "property": "point defect", "of": {"defect": "Zr on Er's site"}, "method": {"name": "DD-RSH-CAM supercell at one k-point, with the atoms held where r²SCAN+rVV10 left them after a search in PBEsol, and corrected for its size", "program": "VASP 6.6.1, with our DFT code for the band gap and the permittivities, and pydefect 0.10.1 for the correction", "known_error": "Seventeen donors' levels were 0.19 eV from measured ones on average, but the six deeper than 0.1 eV were 0.4 off and the worst 1.7."}, "notes": ["Charges from +1 to −3 were calculated, in a supercell of 50 atoms whose images lie 10.6 Å apart. There, at one mean-value k-point, away from Γ, VASP relaxed 20 defect structures with PBEsol, and then, with r²SCAN+rVV10, the best at each charge that the defect held. A relaxation stops, often at its first step in the second functional, once it is predicted to gain under 4 meV more in the first or 8 meV in the second, and that gain is counted. One that runs out of steps may have up to 50 meV left. The size correction (after Kumagai and Oba) uses a static permittivity of 7.1.", "Each charge's spin was chosen at a k-point that splits degenerate levels, and in PBEsol unless another came close there, so a higher one may be the true one. Only the nearest neighbours are listed, so longer bonds may be left out.", "The remaining notes are on the crystal's structure and ground state.", "Er is calculated as trivalent, with its 4f electrons held in the core, so their moment and levels are left out. Its PAW file is pslibrary's, regenerated with an added f projector that was set by agreement with VASP.", "The gap in r²SCAN+rVV10 is usually too narrow, but the 4f levels that are left out, above all Pr's and Tb's, can really lie inside a wide gap, and make the real one narrower still."], "caution": "Some of these results are doubtful; see the notes after them.", "values": {"host_band_gap_eV": 8.88, "stable_charges": [1, 0, -1, -2], "further_charges_may_be_stable": true, "transition_levels": [{"charges": "+1/0", "above_valence_band_eV": 5.27, "below_conduction_band_eV": 3.61}, {"charges": "0/-1", "above_valence_band_eV": 6.97, "below_conduction_band_eV": 1.91}, {"charges": "-1/-2", "above_valence_band_eV": 8.79, "below_conduction_band_eV": 0.09}]}, "structure": {"cell": {"a": 10.59}, "sites": [["Cs", "8c", 0.25, 0.25, 0.25], ["Na", "4a", 0, 0, 0], ["Er", "4b", 0.5, 0.5, 0.5], ["Cl", "24e", 0.2555, 0, 0]], "relaxed_in": "r²SCAN+rVV10", "starting_structure": "a calculated one from the Materials Project"}, "ground_state": {"method": "r²SCAN+rVV10", "program": "our DFT code", "energy_above_hull_meV_per_atom": 0, "magnetic_order_without_4f_moments": "none"}, "notes_on_the_results": {"notes": ["VASP then ran DD-RSH-CAM on six of the defect's structures and on the perfect cell, with the atoms held. Those are the states that were stable in r²SCAN or might become so, with any other spin that lay lowest in PBEsol but that neither of the two could hold, and the hybrid hasn't tested any other charge. The valence-band top is the perfect cell's highest level, moved by r²SCAN's step from its k-point to the true top, and the gap of 8.9 eV is DD-RSH-CAM's by our DFT code. The 4f electrons of Er are held in the core, so any band edge, level or trapping that they would bring is left out. DD-RSH-CAM's share of exact exchange falls from 100% at short range to 37% at long range, which is the inverse of the crystal's electronic permittivity, and is half way between at 0.4 Å.", "As the Fermi level rises through the gap, the defect's charge goes from +1 to 0, then −1, then −2. (+1/0) lies 5.27 eV above the valence-band top and 3.61 eV below the conduction-band bottom. (0/−1) lies 6.97 eV above the valence-band top and 1.91 eV below the conduction-band bottom. (−1/−2) lies 8.79 eV above the valence-band top and 0.09 eV below the conduction-band bottom.", "Counting from the valence-band top, the study from r²SCAN+rVV10's energies, in HSE06's gap of 6.7 eV, has (+1/0) at 4.13 eV; (0/−1) at 5.60 eV. That puts (+1/0) 2.59 eV and (0/−1) 1.12 eV below HSE06's conduction-band bottom.", "At a charge of +1, it has 6 Cl at 2.48 Å, where Er had 6 Cl at 2.59 Å. At a charge of 0, with one unpaired electron and 97% of the atoms' spin on one Zr, it has 6 Cl at 2.53 to 2.56 Å, where Er had 6 Cl at 2.59 Å. At a charge of −1, with two unpaired electrons and 99% of the atoms' spin on one Zr, it has 6 Cl at 2.64 Å, where Er had 6 Cl at 2.59 Å. At a charge of −2, with three unpaired electrons and 98% of the atoms' spin on one Zr, it has 6 Cl at 2.69 Å, where Er had 6 Cl at 2.59 Å.", "In DD-RSH-CAM some of the charge is in a band at a charge of −3, so that state is left out.", "At a charge of −3 the run of a structure that isn't among the stable ones in r²SCAN didn't finish soundly, and is left out.", "Where Zr has a partly filled d or f shell, its levels are less sure, since its structures and spins come from semilocal functionals, and a hybrid too can misplace such a shell. That near the conduction-band bottom, and at so high a charge, (−1/−2) may not lie in the gap at all, given the error of the correction for the cell's size.", "In the study in r²SCAN, the last electron at a charge of −2 is bound hardly more deeply, if at all, than one that traps itself in the perfect crystal, which gains 0.45 eV with its self-interaction avoided. So it may belong or pass to the host, and that charge may not be stable."]}, "run_times": {"this_property": ["Our DFT code, r²SCAN DFPT permittivity and Born charges with their ground state (10 atoms, 3×3×3 k-mesh, 4×4×4 k-mesh for the field's response in a reduced basis, 10×10×10 k-mesh for the sum of the electric susceptibility): 3.6 min on 4 vCPUs (AMD EPYC).", "Our DFT code, RPA@r²SCAN dielectric matrix at one q-point with its ground state (10 atoms, 4 k-points, 1,239 empty bands, 150 eV screening cutoff): 28 s on 16 vCPUs (AMD EPYC).", "Our DFT code, DD-RSH-CAM single point (10 atoms, 16 k-points): 19 s on 16 vCPUs (AMD EPYC).", "Our DFT code, r²SCAN single point, 2 runs (10 atoms): 7 s (3×3×3 k-mesh) and 7 s (5×5×5 k-mesh) on 4 vCPUs (AMD EPYC).", "Our DFT code, r²SCAN single point with band energies, 3 runs (10 atoms): from 7 s (3×3×3 k-mesh, bands at 2 k-points) to 10 s (3×3×3 k-mesh, bands at 20 k-points) on 4 vCPUs (AMD EPYC), summing to 26 s.", "Our DFT code, HSE06 single point (10 atoms, 16 k-points): 16 s on 16 vCPUs (AMD EPYC).", "Our DFT code, r²SCAN DFPT Γ-point phonons, permittivity and Born charges with their ground state (10 atoms, 3×3×3 k-mesh, 4×4×4 k-mesh for the field's response in a reduced basis, 10×10×10 k-mesh for the sum of the electric susceptibility): 4.0 min on 4 vCPUs (AMD EPYC).", "pydefect, finite-size charge corrections, 26 runs: 2 to 4 s each on 4 vCPUs, summing to 69 s.", "Its runs, timed or not, include those on the perfect crystal, and the semilocal search for the defect's structures."]}}